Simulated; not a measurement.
{"formula": "Ba2MgAsP", "space_group": "Cmc2_1", "property": "Seebeck coefficient against doping and temperature", "of": {"carriers": "holes"}, "method": {"name": "Boltzmann equation at a constant relaxation time, on HSE06's bands with spin–orbit coupling, as our own script fitted them to its levels and r²SCAN's", "program": "The DFT code and BoltzTraP2 26.3.1", "known_error": "In our only tests with gaps over 1 eV in r²SCAN, on three oxides and TiCoSb, whose gaps reach 2.2 eV, it fell short of all 14 measured coefficients, typically by a third. Our checks add no k-points between the lines that a note describes, so a value can occasionally be off by several times what they show, above all where many bands cross near an edge, as in a supercell."}, "notes": ["Each mass is that of one parabolic band with as many holes and the same conductivity or Seebeck coefficient.", "The values without an axis are for grains of all orientations side by side.", "While one sign of carrier conducts, the coefficient depends on how the relaxation time changes with energy, and not on its length. The second set of values has scattering in proportion to the density of states, which in doped crystals missed measurements by more, nearly always falling short, and sometimes had the wrong sign.", "Doping only moves the Fermi level in the static crystal's bands, which is crude at 10²¹ per cm³. Phonon drag and polarons are left out, and whether the crystal can be so doped or so heated isn't calculated."], "caution": "The crystal's structure or ground state is in some doubt; see the notes after the results.", "structure": {"cell": {"a": 4.509, "b": 17.039, "c": 8.137}, "sites": [["Ba", "4a", 0, 0.0446, 0], ["Ba", "4a", 0, 0.2064, 0.3359], ["Mg", "4a", 0, 0.4058, 0.1432], ["As", "4a", 0, 0.4427, 0.8047], ["P", "4a", 0, 0.1666, 0.7128]], "relaxed_in": "r²SCAN+rVV10", "starting_structure": "a calculated one from the Open Quantum Materials Database"}, "values": {"net_doping_per_cm3": [1e+18, 1e+19, 1e+20, 1e+21], "seebeck_coefficient_microvolt_per_K": {"300 K": [450, 258, 109, 32], "600 K": [567, 371, 192, 67], "900 K": [636, 439, 250, 100]}, "seebeck_coefficient_with_scattering_by_density_of_states_microvolt_per_K": {"300 K": [383, 191, 41, -5], "600 K": [482, 286, 110, 7], "900 K": [547, 351, 164, 25]}, "seebeck_coefficient_by_axis_microvolt_per_K": {"a": {"300 K": [449, 256, 106, 33], "600 K": [564, 368, 190, 71], "900 K": [635, 438, 250, 104]}, "b": {"300 K": [439, 247, 90, 48], "600 K": [544, 348, 169, 91], "900 K": [623, 426, 241, 125]}, "c": {"300 K": [463, 273, 132, 23], "600 K": [591, 395, 213, 48], "900 K": [646, 449, 256, 77]}}, "conductivity_over_relaxation_time_1e18_per_ohm_m_s": {"300 K": [0.044, 0.43, 3.5, 21], "600 K": [0.033, 0.33, 3.0, 19], "900 K": [0.027, 0.26, 2.5, 17]}, "conductivity_over_relaxation_time_by_axis_1e18_per_ohm_m_s": {"a": {"300 K": [0.087, 0.85, 6.8, 38], "600 K": [0.065, 0.64, 5.7, 36], "900 K": [0.051, 0.51, 4.7, 33]}, "b": {"300 K": [0.022, 0.21, 1.5, 6.1], "600 K": [0.014, 0.14, 1.2, 6.3], "900 K": [0.01, 0.1, 0.93, 6.3]}, "c": {"300 K": [0.023, 0.23, 2.1, 18], "600 K": [0.021, 0.21, 2.0, 15], "900 K": [0.018, 0.18, 1.8, 12]}}, "undoped_seebeck_coefficient_microvolt_per_K": {"600 K": -349, "900 K": -299}, "undoped_seebeck_coefficient_with_scattering_by_density_of_states_microvolt_per_K": {"600 K": -692, "900 K": -538}, "undoped_seebeck_coefficient_by_axis_microvolt_per_K": {"a": {"600 K": -348, "900 K": -300}, "b": {"600 K": -354, "900 K": -276}, "c": {"600 K": -350, "900 K": -307}}, "undoped_conductivity_over_relaxation_time_1e18_per_ohm_m_s": {"600 K": 6.8e-06, "900 K": 0.0011}, "undoped_conductivity_over_relaxation_time_by_axis_1e18_per_ohm_m_s": {"a": {"600 K": 1.3e-05, "900 K": 0.002}, "b": {"600 K": 3e-06, "900 K": 0.00041}, "c": {"600 K": 4.3e-06, "900 K": 0.00072}}, "undoped_carriers_of_each_sign_per_cm3": {"600 K": 73000000000000.0, "900 K": 1.3e+16}, "fermi_level_below_the_valence_band_top_eV": {"300 K": [-0.07, -0.01, 0.09, 0.3], "600 K": [-0.21, -0.09, 0.05, 0.28], "900 K": [-0.38, -0.2, -0.01, 0.25]}, "conductivity_mass_in_electron_masses": {"300 K": [0.64, 0.66, 0.81, 1.4], "600 K": [0.84, 0.86, 0.95, 1.5], "900 K": [1.1, 1.1, 1.1, 1.6]}, "seebeck_mass_in_electron_masses": {"300 K": [0.71, 0.72, 0.86, 1.1], "600 K": [0.88, 0.89, 0.97, 1.1], "900 K": [1.0, 1.0, 1.1, 1.2]}, "highest_power_factor_over_relaxation_time_1e10_W_per_m_K2_s": {"300 K": 4.3, "600 K": 12, "900 K": 20}, "doping_at_that_power_factor_per_cm3": {"300 K": 2e+20, "600 K": 3e+20, "900 K": 4e+20}, "seebeck_coefficient_at_that_power_factor_microvolt_per_K": {"300 K": 83, "600 K": 135, "900 K": 153}, "with_a_coefficient_of_at_least_100_microvolt_per_K": {"highest_power_factor_over_relaxation_time_1e10_W_per_m_K2_s": {"300 K": 4.2}, "doping_at_that_power_factor_per_cm3": {"300 K": 1e+20}, "seebeck_coefficient_at_that_power_factor_microvolt_per_K": {"300 K": 100}}, "gap_of_these_bands_eV": 1.37}, "ground_state": {"method": "r²SCAN+rVV10", "program": "dft", "energy_above_hull_meV_per_atom": 1, "magnetic_order": "none"}, "notes_on_the_results": {"notes": ["The bands are r²SCAN's, corrected by a fit to HSE06's own levels at 52 k-points. Near the edges the fit misses a point that is left out of it by about 3 meV, on average.", "The bands have a gap of 1.37 eV, against a gap of 1.10 eV in r²SCAN with spin–orbit coupling.", "Within 0.3 eV of their top, the valence bands have maxima at Γ (one valley) and at Γ (one valley, 0.25 eV lower).", "The sums count the calculated bands' states within 1.2 eV of the band edges, with BoltzTraP2's limit on the Fermi function's argument (fd._FD_XMAX) set to 60. For the second set, our script finds the mean squared velocity at each energy in bins of 0.005 meV, on up to eight randomly shifted k-meshes.", "BoltzTraP2 interpolated the bands from 327 k-points that symmetry leaves distinct, and misses further points near the edges by about 1 meV. The crystal's lattice planes lie up to 8.5 Å apart, so each k-point near a band edge was put on a line of 16 across the zone, at right angles to those planes. As a check, the sums were repeated with lines of half as many, and with a Fourier series that is smoother from one line to the next, each time with other random shifts. That changes the given tables of Seebeck coefficients and conductivities by 1% or less, with a coefficient's size taken as at least 86 μV/K and at most 500.", "The undoped values hang on the gap, and the coefficient above all on the assumption that electrons and holes have the same relaxation time. At 600 and 900 K they hold only for a perfect crystal, since a real one's defects can outnumber so few carriers. At 300 K so few carriers cross the gap that they aren't given.", "The highest power factor is sought among the dopings of 10¹⁷ to 10²¹ per cm³ that give the coefficient the carriers' own sign, and leave the Fermi level within 0.5 eV of the gap. At 300 K its coefficient is under 100 μV/K in size, so the carriers' own conduction of heat would leave a poor thermoelectric.", "The remaining notes are on the crystal's structure and ground state.", "At its size, the gap in r²SCAN+rVV10 is typically 20 to 40% too narrow, by our tests, and can be under half the real one."]}, "run_times": {"this_property": ["r²SCAN single point, 2 runs (10 atoms): 10 s (45 k-points) and 25 s (144 k-points) on 4 vCPUs (AMD EPYC).", "r²SCAN single point with band energies, 2 runs (10 atoms, 45 k-points): 18 s (bands at 17 k-points) and 28 s (bands at 62 k-points) on 4 vCPUs (AMD EPYC).", "r²SCAN+SOC single point with band energies, 4 runs (10 atoms, 45 k-points): from 11 s (bands at 6 k-points) to 71 s (bands at 81 k-points) on 16 vCPUs (Intel Xeon), summing to 2.6 min.", "Gaussian-process model of a hybrid's correction to the bands, 3 runs: 1 to 2 s each on 4 vCPUs (AMD EPYC), summing to 5 s.", "HSE06+SOC single point with band energies, 2 runs (10 atoms, 10 k-points, light settings): 3.0 min (bands at 20 k-points) and 5.9 min (bands at 26 k-points) on 16 vCPUs (Intel Xeon).", "r²SCAN+SOC single point with band energies, 2 runs (10 atoms, 45 k-points, bands at 93 k-points): 8.7 to 9.6 min each on 16 vCPUs (Intel Xeon).", "BoltzTraP2, band interpolation and Boltzmann transport, 3 runs (10 atoms, 20 bands): from 24 s (327 irreducible k-points) to 28 s (218 irreducible k-points) on 4 vCPUs (Intel Xeon), summing to 80 s.", "BoltzTraP2, band interpolation and search for valleys (10 atoms, 20 bands, 147 irreducible k-points): 4 s on 4 vCPUs (Intel Xeon).", "Together these used 8.1 vCPU-hours."]}}